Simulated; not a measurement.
{"material": "amorphous Al₂Zr₂O₇ on monolayer WS₂", "family": "amorphous insulators on monolayer channels", "design": {"channel": "WS2", "host": "Al", "guest": "Zr", "share": 0.5, "nitrogen": 0}, "what": "one cell of amorphous Al₂Zr₂O₇", "formula": "Al20Zr20O70", "method": "Quenched from the melt with the learned potential PET-MAD, which also gave the vibrations, and relaxed with its cell in r²SCAN (our DFT code). The gap with vibrations is from one snapshot, so its difference from the gap at rest is noisy. A gap is at Γ. It passes over one filled level for every 20 anions, and up to as many empty ones that are spread over fewer than ten atoms. The optical permittivity is from r²SCAN in VASP.", "check_against_measurements": {"summary": "This method failed its check, against 20 barriers for holes by photoemission on MoS₂ and WS₂ of one or more layers. A change of insulator was 1.31 eV off (root mean square), where 0.5 was allowed and predicting no change gives 1.28. The values were 1.0 eV off, and the worst, one each of TiO₂ and ZnO, 2.5 eV. Three changes of channel on silica were 0.95 eV off, against 0.57. Six conduction edges by internal photoemission were from 0.4 eV too low to 1.4 eV too high. These figures are from before hydrogen was tethered to the anions in the melt. The channel's gap, which the barrier for electrons subtracts, is unchecked, as are the density, the permittivity and the bonds.", "properties": {}}, "caveats": ["By our own rule, a cell is partly crystallised if its cations' strongest Bragg peak is over half a perfect crystal's. Glassy ones have 0.15 to 0.4 of it, and some lie between.", "The hybrid's gaps of these glasses can miss those of real films by about 2 eV either way. Silica's is 9.9 eV against a measured 8.9 (Afanas'ev and Stesmans, 2000)."], "quench_ps": 13.8, "partly_crystallised": false, "density_g_cm3": 4.071, "optical_permittivity_zz": 3.45, "gap_ev": {"r2scan": 4.325, "hse06": 5.421, "dielectric_dependent_pbe0": 6.572, "dielectric_dependent_pbe0_with_vibrations": 6.374}, "cations": {"Al": {"anions_around": 4.45, "median_bond_angstrom": 1.789}, "Zr": {"anions_around": 6.1, "median_bond_angstrom": 2.118}}, "largest_force_left_ev_angstrom": 0.03, "structure_from_learned_potential": {"lattice_angstrom": [[11.248, 0.0, 0.0], [0.0, 11.248, 0.0], [0.0, 0.0, 11.248]], "sites_fractional": [["Zr", 0.8775, 0.3225, 0.672], ["O", 0.2989, 0.0747, 0.1363], ["O", 0.3712, 0.2103, 0.3746], ["Zr", 0.521, 0.5383, 0.9493], ["Al", 0.2969, 0.5516, 0.8209], ["Zr", 0.1594, 0.2503, 0.6782], ["O", 0.7169, 0.5199, 0.2324], ["Al", 0.5233, 0.138, 0.0101], ["Al", 0.7936, 0.9052, 0.1784], ["O", 0.7767, 0.9606, 0.3348], ["Al", 0.7696, 0.6927, 0.9738], ["O", 0.0516, 0.5788, 0.4975], ["O", 0.524, 0.1932, 0.1568], ["Al", 0.7234, 0.3165, 0.8771], ["Al", 0.0767, 0.7977, 0.2443], ["Al", 0.9046, 0.368, 0.0045], ["O", 0.0306, 0.4521, 0.0293], ["O", 0.5879, 0.3275, 0.3741], ["Al", 0.9023, 0.6082, 0.5401], ["O", 0.8132, 0.2634, 0.2436], ["O", 0.3211, 0.1781, 0.7087], ["O", 0.4923, 0.7666, 0.3658], ["O", 0.9652, 0.2248, 0.0369], ["Zr", 0.0552, 0.633, 0.0281], ["O", 0.4327, 0.9875, 0.2913], ["O", 0.809, 0.1647, 0.8721], ["Al", 0.742, 0.5608, 0.7484], ["O", 0.9353, 0.4731, 0.3385], ["O", 0.239, 0.3031, 0.0637], ["O", 0.0614, 0.6433, 0.2033], ["O", 0.4252, 0.8228, 0.0691], ["O", 0.2081, 0.7667, 0.5451], ["O", 0.7932, 0.0478, 0.1022], ["O", 0.4908, 0.5459, 0.4299], ["Zr", 0.6282, 0.9716, 0.6456], ["Zr", 0.1201, 0.4177, 0.4402], ["O", 0.9696, 0.7202, 0.6379], ["O", 0.1574, 0.3374, 0.8273], ["O", 0.2623, 0.8724, 0.8129], ["O", 0.4297, 0.7047, 0.5836], ["Al", 0.929, 0.9827, 0.3702], ["O", 0.7952, 0.6539, 0.4349], ["O", 0.9782, 0.0668, 0.2535], ["O", 0.5864, 0.9946, 0.9919], ["Zr", 0.5932, 0.9232, 0.3592], ["Zr", 0.41, 0.805, 0.7327], ["O", 0.9497, 0.9894, 0.9268], ["O", 0.2744, 0.51, 0.3868], ["Zr", 0.1212, 0.9125, 0.9083], ["O", 0.8086, 0.9211, 0.7472], ["Al", 0.2576, 0.1629, 0.0103], ["O", 0.2526, 0.3347, 0.5399], ["O", 0.8777, 0.378, 0.8484], ["Al", 0.8978, 0.3212, 0.3598], ["O", 0.8104, 0.6829, 0.8229], ["O", 0.989, 0.1643, 0.7319], ["Zr", 0.6498, 0.236, 0.5377], ["O", 0.2442, 0.7788, 0.2954], ["O", 0.2125, 0.5518, 0.9562], ["O", 0.7704, 0.842, 0.0167], ["O", 0.0357, 0.3589, 0.5975], ["O", 0.4287, 0.9455, 0.6004], ["O", 0.5428, 0.1289, 0.6849], ["Al", 0.8932, 0.1528, 0.1618], ["O", 0.8486, 0.5062, 0.6457], ["O", 0.0216, 0.755, 0.8916], ["O", 0.1428, 0.0976, 0.9228], ["O", 0.3912, 0.1573, 0.9282], ["O", 0.6376, 0.6185, 0.6542], ["Al", 0.9825, 0.1421, 0.9011], ["Zr", 0.3899, 0.1099, 0.551], ["Zr", 0.7625, 0.0023, 0.9256], ["Zr", 0.3436, 0.6815, 0.4251], ["O", 0.6135, 0.6883, 0.9976], ["O", 0.6409, 0.8566, 0.195], ["Al", 0.4051, 0.1363, 0.2428], ["Zr", 0.4603, 0.2626, 0.7841], ["O", 0.7537, 0.3504, 0.0382], ["Al", 0.1183, 0.6581, 0.6144], ["O", 0.6655, 0.4825, 0.8632], ["Al", 0.9022, 0.0336, 0.669], ["O", 0.5202, 0.4477, 0.0958], ["O", 0.48, 0.3082, 0.584], ["O", 0.2057, 0.5779, 0.7046], ["Al", 0.919, 0.7955, 0.7684], ["Zr", 0.6087, 0.6659, 0.4953], ["O", 0.6503, 0.8475, 0.5172], ["Al", 0.169, 0.3984, 0.9725], ["O", 0.5751, 0.0787, 0.4697], ["O", 0.5653, 0.8741, 0.7811], ["O", 0.7647, 0.1033, 0.6205], ["O", 0.955, 0.014, 0.5226], ["O", 0.5897, 0.2416, 0.9116], ["O", 0.4102, 0.6575, 0.848], ["O", 0.6947, 0.3187, 0.7059], ["Zr", 0.1149, 0.9234, 0.5497], ["O", 0.0479, 0.2816, 0.3656], ["O", 0.4022, 0.4301, 0.8367], ["O", 0.2092, 0.0688, 0.546], ["Zr", 0.6465, 0.3626, 0.1944], ["Zr", 0.3177, 0.892, 0.1764], ["Al", 0.5796, 0.8395, 0.0503], ["O", 0.05, 0.8756, 0.3816], ["O", 0.8711, 0.6122, 0.0595], ["O", 0.0327, 0.9239, 0.7194], ["Zr", 0.4128, 0.3826, 0.4355], ["O", 0.8167, 0.3011, 0.4944], ["O", 0.1447, 0.8495, 0.0921], ["O", 0.9084, 0.8018, 0.2179], ["Zr", 0.8629, 0.6109, 0.2569]]}, "structure_after_r2scan": {"lattice_angstrom": [[11.42, 0.035, 0.163], [0.035, 11.319, 0.11], [0.163, 0.11, 10.998]], "sites_fractional": [["Zr", 0.878, 0.3183, 0.6704], ["O", 0.3011, 0.077, 0.1496], ["O", 0.378, 0.2061, 0.382], ["Zr", 0.5198, 0.543, 0.9507], ["Al", 0.2944, 0.5519, 0.8216], ["Zr", 0.1556, 0.238, 0.6573], ["O", 0.7188, 0.5214, 0.2397], ["Al", 0.5315, 0.1423, 0.0077], ["Al", 0.7913, 0.9024, 0.1786], ["O", 0.7771, 0.9532, 0.3384], ["Al", 0.7663, 0.6959, 0.9721], ["O", 0.069, 0.5876, 0.4881], ["O", 0.5274, 0.1895, 0.1597], ["Al", 0.7128, 0.3237, 0.8725], ["Al", 0.0821, 0.7904, 0.2426], ["Al", 0.8945, 0.3606, 0.0002], ["O", 0.0147, 0.4447, 0.0345], ["O", 0.5914, 0.3246, 0.375], ["Al", 0.9121, 0.5955, 0.5216], ["O", 0.8241, 0.2763, 0.2392], ["O", 0.315, 0.1907, 0.7133], ["O", 0.4968, 0.7641, 0.3669], ["O", 0.9618, 0.2214, 0.0282], ["Zr", 0.0444, 0.6233, 0.0254], ["O", 0.4307, 0.9821, 0.3001], ["O", 0.7801, 0.1748, 0.8617], ["Al", 0.7485, 0.558, 0.7449], ["O", 0.9208, 0.4873, 0.3761], ["O", 0.2352, 0.2996, 0.0562], ["O", 0.0556, 0.6374, 0.2049], ["O", 0.4322, 0.8423, 0.0622], ["O", 0.2118, 0.7735, 0.5482], ["O", 0.8041, 0.048, 0.1102], ["O", 0.496, 0.5434, 0.438], ["Zr", 0.6247, 0.9697, 0.6567], ["Zr", 0.1272, 0.4272, 0.4288], ["O", 0.9709, 0.7108, 0.6337], ["O", 0.1122, 0.2959, 0.8392], ["O", 0.2552, 0.8655, 0.8118], ["O", 0.4299, 0.702, 0.5888], ["Al", 0.9283, 0.9738, 0.3678], ["O", 0.7963, 0.6669, 0.436], ["O", 0.9807, 0.0755, 0.264], ["O", 0.6027, 0.0061, 0.9828], ["Zr", 0.5927, 0.9233, 0.3629], ["Zr", 0.4053, 0.8032, 0.7357], ["O", 0.9633, 0.011, 0.9165], ["O", 0.2865, 0.51, 0.3788], ["Zr", 0.1181, 0.9082, 0.9106], ["O", 0.812, 0.9175, 0.7542], ["Al", 0.2682, 0.1588, 0.016], ["O", 0.2512, 0.3364, 0.5311], ["O", 0.8675, 0.3847, 0.8435], ["Al", 0.9024, 0.3302, 0.36], ["O", 0.8124, 0.6785, 0.8201], ["O", 0.9853, 0.1572, 0.7223], ["Zr", 0.6519, 0.2325, 0.5398], ["O", 0.2494, 0.7691, 0.2929], ["O", 0.1921, 0.5353, 0.9455], ["O", 0.7701, 0.8443, 0.014], ["O", 0.0355, 0.3554, 0.5866], ["O", 0.4242, 0.9472, 0.6068], ["O", 0.5389, 0.1282, 0.6909], ["Al", 0.899, 0.1555, 0.1661], ["O", 0.851, 0.5017, 0.6357], ["O", 0.0143, 0.7542, 0.8962], ["O", 0.1634, 0.0836, 0.9332], ["O", 0.3988, 0.1502, 0.9301], ["O", 0.6385, 0.6155, 0.6588], ["Al", 0.0278, 0.1574, 0.8944], ["Zr", 0.3933, 0.1117, 0.5577], ["Zr", 0.7841, 0.0172, 0.9291], ["Zr", 0.3506, 0.6784, 0.4269], ["O", 0.612, 0.6925, 0.9959], ["O", 0.6381, 0.8648, 0.192], ["Al", 0.4106, 0.131, 0.2494], ["Zr", 0.4564, 0.2689, 0.7844], ["O", 0.7463, 0.3486, 0.0365], ["Al", 0.1207, 0.6613, 0.6136], ["O", 0.6626, 0.486, 0.8627], ["Al", 0.8987, 0.0299, 0.6685], ["O", 0.5207, 0.4562, 0.1054], ["O", 0.4786, 0.307, 0.586], ["O", 0.2093, 0.5757, 0.6994], ["Al", 0.9196, 0.7895, 0.7637], ["Zr", 0.6119, 0.6653, 0.4982], ["O", 0.6418, 0.8471, 0.5257], ["Al", 0.1479, 0.3837, 0.9692], ["O", 0.5742, 0.0776, 0.4722], ["O", 0.5572, 0.8649, 0.7886], ["O", 0.7603, 0.0952, 0.6217], ["O", 0.9539, 0.0054, 0.5212], ["O", 0.5756, 0.2651, 0.9162], ["O", 0.3998, 0.6571, 0.8606], ["O", 0.693, 0.3234, 0.6979], ["Zr", 0.1161, 0.9256, 0.5472], ["O", 0.0532, 0.3073, 0.3374], ["O", 0.3969, 0.4328, 0.8365], ["O", 0.2036, 0.0787, 0.5559], ["Zr", 0.6481, 0.3678, 0.1959], ["Zr", 0.3208, 0.8933, 0.1783], ["Al", 0.5863, 0.8508, 0.0388], ["O", 0.0551, 0.8734, 0.3769], ["O", 0.8647, 0.6153, 0.0614], ["O", 0.0332, 0.9145, 0.7163], ["Zr", 0.4179, 0.3828, 0.434], ["O", 0.8211, 0.2881, 0.4932], ["O", 0.1479, 0.849, 0.0945], ["O", 0.9088, 0.8023, 0.2173], ["Zr", 0.8582, 0.6171, 0.2605]]}, "run_times": ["r²SCAN and HSE06 on the channel in our DFT code, 2 runs (3 to 12 atoms): 22 to 28 s each on 16 vCPUs (AMD EPYC, Intel Xeon).", "melt, quench and vibrations of the glass with PET-MAD, 6 runs (110 atoms): 1,083 to 4,447 s each on 4 vCPUs (AMD EPYC, Intel Xeon).", "r²SCAN relaxation of the glass in our DFT code, 6 runs (110 atoms): 102 to 348 s each on 16 vCPUs (AMD EPYC, Intel Xeon).", "levels of the glass in our DFT code, once with HSE06 and twice with dielectric-dependent PBE0, 6 runs (110 atoms): 188 to 1,112 s each on 16 vCPUs (AMD EPYC, Intel Xeon).", "melt and quench of the film with PET-MAD, 16 runs (133 atoms): 1,001 to 3,455 s each on 4 vCPUs (AMD EPYC, Intel Xeon).", "relaxation of the sheet on the film with PET-MAD and D3, 16 runs (169 atoms): 273 to 948 s each on 4 vCPUs (AMD EPYC, Intel Xeon).", "r²SCAN+rVV10 relaxation of the stack in our DFT code, 16 runs (169 atoms): 58 to 124 s each on 16 vCPUs (AMD EPYC)."]}